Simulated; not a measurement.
{"series": "dissociative adsorption, as the site changes (reaction: H₂O(g) → OH* + H*; crystal: InN; face: (10-10); cover of the other sites: none)", "what_changes": "the site", "about": "These values are gathered from the members' own records, and the series may have further members that aren't given here. A pair of members is compared in the methods that have both. The methods disagree on it if two put it in opposite orders, each by more than any stated margin, and it's otherwise too close to tell if one is within that margin. Signs are counted likewise. A percentage is null where the mean size is within the margin. Agreement between methods doesn't show that they're right.", "quantities": [{"quantity": "the adsorption energy, in eV", "methods_and_checks": ["Plane-wave PAW DFT on slabs in the DFT code, with no zero-point terms. A learned potential proposed the structures, r²SCAN+rVV10 converged them, and any other method is a single point on those. This sort of step missed our check against measurements. Against 3 measured activation energies of hydrides' and HCl's sticking on Si(001) and Ge(001), with zero-point terms added and the lowest of our mechanisms for each, r²SCAN+rVV10 was off by 0.33 eV on average (98% of their mean size), and too low in each. On the same structures the error was 0.26 eV (77%) in HSE06-D3(BJ), 0.21 eV (62%) in rev-vdW-DF2, 0.19 eV (57%) in RPBE. An apparent activation energy of sticking is only a rough measure of the saddle's energy from the gas. RPBE has no dispersion term, so can put a state that dispersion binds, as it does a large adsorbed molecule, far too high. The methods' agreement is therefore also counted without it."], "members": [{"member": "at two bonded surface atoms (bare In and bare N)", "note": "In its lowest product a fragment is also bonded to a further atom of the surface, and other members may have missed such a form.", "r²SCAN+rVV10": -0.87, "HSE06-D3(BJ)": -0.82, "rev-vdW-DF2": -0.72, "RPBE": -0.4}, {"member": "at two top atoms that face each other across a trough (bare In and bare N)", "r²SCAN+rVV10": -0.87, "HSE06-D3(BJ)": -0.82, "rev-vdW-DF2": -0.72, "RPBE": -0.39}], "agreement": {"margin": 0.03, "all methods but RPBE": {"on_each_member's_sign": {"agree": 2, "disagree": 0}, "on_each_pair's_order": {"agree": 0, "disagree": 0, "too_close_to_tell": 1}}, "all methods": {"on_each_member's_sign": {"agree": 2, "disagree": 0}, "on_each_pair's_order": {"agree": 0, "disagree": 0, "too_close_to_tell": 1}}, "HSE06-D3(BJ) against r²SCAN+rVV10": {"on_each_member's_sign": {"agree": 2, "disagree": 0}, "on_each_pair's_order": {"agree": 0, "disagree": 0, "too_close_to_tell": 1}, "mean_difference": 0.05, "mean_absolute_difference_as_percent_of_the_mean_size": 5.7, "mean_absolute_difference_in_changes_between_members_as_percent_of_their_mean_size": null}, "rev-vdW-DF2 against r²SCAN+rVV10": {"on_each_member's_sign": {"agree": 2, "disagree": 0}, "on_each_pair's_order": {"agree": 0, "disagree": 0, "too_close_to_tell": 1}, "mean_difference": 0.15, "mean_absolute_difference_as_percent_of_the_mean_size": 17.2, "mean_absolute_difference_in_changes_between_members_as_percent_of_their_mean_size": null}, "RPBE against r²SCAN+rVV10": {"on_each_member's_sign": {"agree": 2, "disagree": 0}, "on_each_pair's_order": {"agree": 0, "disagree": 0, "too_close_to_tell": 1}, "mean_difference": 0.475, "mean_absolute_difference_as_percent_of_the_mean_size": 54.6, "mean_absolute_difference_in_changes_between_members_as_percent_of_their_mean_size": null}}}, {"quantity": "the reaction energy, in eV", "methods_and_checks": ["Plane-wave PAW DFT on slabs in the DFT code, with no zero-point terms. A learned potential proposed the structures, r²SCAN+rVV10 converged them, and any other method is a single point on those. This sort of step missed our check against measurements. Against 3 measured activation energies of hydrides' and HCl's sticking on Si(001) and Ge(001), with zero-point terms added and the lowest of our mechanisms for each, r²SCAN+rVV10 was off by 0.33 eV on average (98% of their mean size), and too low in each. On the same structures the error was 0.26 eV (77%) in HSE06-D3(BJ), 0.21 eV (62%) in rev-vdW-DF2, 0.19 eV (57%) in RPBE. An apparent activation energy of sticking is only a rough measure of the saddle's energy from the gas. RPBE has no dispersion term, so can put a state that dispersion binds, as it does a large adsorbed molecule, far too high. The methods' agreement is therefore also counted without it."], "members": [{"member": "at two bonded surface atoms (bare In and bare N)", "note": "In HSE06-D3(BJ) another of its products lies lower. In its lowest product a fragment is also bonded to a further atom of the surface, and other members may have missed such a form.", "r²SCAN+rVV10": -2.39, "HSE06-D3(BJ)": -2.25, "rev-vdW-DF2": -2.13, "RPBE": -1.79}, {"member": "at two top atoms that face each other across a trough (bare In and bare N)", "r²SCAN+rVV10": -2.09, "HSE06-D3(BJ)": -2.04, "rev-vdW-DF2": -1.86, "RPBE": -1.53}], "agreement": {"margin": 0.03, "all methods but RPBE": {"on_each_member's_sign": {"agree": 2, "disagree": 0}, "on_each_pair's_order": {"agree": 1, "disagree": 0}}, "all methods": {"on_each_member's_sign": {"agree": 2, "disagree": 0}, "on_each_pair's_order": {"agree": 1, "disagree": 0}}, "HSE06-D3(BJ) against r²SCAN+rVV10": {"on_each_member's_sign": {"agree": 2, "disagree": 0}, "on_each_pair's_order": {"agree": 1, "disagree": 0}, "mean_difference": 0.095, "mean_absolute_difference_as_percent_of_the_mean_size": 4.2, "mean_absolute_difference_in_changes_between_members_as_percent_of_their_mean_size": 30.0}, "rev-vdW-DF2 against r²SCAN+rVV10": {"on_each_member's_sign": {"agree": 2, "disagree": 0}, "on_each_pair's_order": {"agree": 1, "disagree": 0}, "mean_difference": 0.245, "mean_absolute_difference_as_percent_of_the_mean_size": 10.9, "mean_absolute_difference_in_changes_between_members_as_percent_of_their_mean_size": 10.0}, "RPBE against r²SCAN+rVV10": {"on_each_member's_sign": {"agree": 2, "disagree": 0}, "on_each_pair's_order": {"agree": 1, "disagree": 0}, "mean_difference": 0.58, "mean_absolute_difference_as_percent_of_the_mean_size": 25.9, "mean_absolute_difference_in_changes_between_members_as_percent_of_their_mean_size": 13.3}}}]}